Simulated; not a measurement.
{"formula": "TiRuIrIn", "space_group": "F-43m", "property": "optical response and colour of a metal", "method": {"name": "r²SCAN", "program": "dft", "known_error": "In our tests on 21 metals, its reflectance near 633 nm missed the measured one by 4 percentage points in the median, but by 19 to 28 in copper, TiN and AuAl₂, and in an earlier test by 38 in VN."}, "notes": ["The spectrum is that of independent particles, without local fields or spin–orbit coupling. The free electrons' damping isn't calculated, but taken as 0.1 eV. The transitions between bands are smeared by 0.1 eV, and their lifetimes, which would smooth peaks and dips, are left out.", "A reflectance is a flat surface's at normal incidence, and the colour is that of its mirror reflection in daylight. They and ε are means over polarisations. The film is free-standing and has that mean ε, and the sunlight is AM1.5G. The sphere is far smaller than the wavelength, and a value for a range is a mean over photon energy. The dip is the lowest clear local minimum from 390 to 750 nm, and its place is only rough."], "caution": "Some of these results are doubtful; see the notes after them.", "structure": {"cell": {"a": 6.279}, "sites": [["Ti", "4a", 0, 0, 0], ["Ru", "4c", 0.25, 0.25, 0.25], ["Ir", "4d", 0.75, 0.75, 0.75], ["In", "4b", 0.5, 0.5, 0.5]], "relaxed_in": "r²SCAN", "starting_structure": "a calculated one from the Alexandria database"}, "values": {"unscreened_plasma_energy_of_free_electrons_eV": null, "lowest_plasmon_eV": null, "interband_onset_eV": null, "reflectance_percent": {"450 nm": 57, "550 nm": 50, "633 nm": 56, "650 nm": 57}, "permittivity_at_633_nm": {"ε1": 14, "ε2": 31}, "dip_in_reflectance": {"wavelength_nm": 530, "reflectance_percent": 50}, "interband_ε2": {"0.5 eV": 15, "0.75 eV": 13, "1 eV": 13, "1.25 eV": 24, "1.5 eV": 30, "2 eV": 30, "3 eV": 34, "5 eV": 12}, "colour_CIELAB": {"L*": 77, "a*": 6, "b*": -4, "C*": 7}, "sunlight_absorbed_by_an_opaque_piece_percent": 45, "daylight_through_a_10_nm_film_percent": 17, "absorption_of_a_small_sphere_in_water_um2_per_um3": {"400 to 700 nm": 6.6, "700 to 1350 nm": 1.9}, "mean_interband_ε2_from_800_to_2500_nm": 18}, "ground_state": {"method": "r²SCAN", "program": "dft", "energy_above_hull_meV_per_atom": 0, "magnetic_order": "none"}, "notes_on_the_results": {"notes": ["In this method it is a semimetal, whose few free carriers depend on how the Fermi level is smeared. Their plasma energy comes out about 1.1 eV, which is too rough to count as a value, and the plasmon gets none either.", "Up to 8 eV, the mean ε₂ of the transitions between bands has local peaks of 32 at 1.8 eV and 34 at 3.1 eV. It is already over 1 at 0.3 eV, the lowest energy that is looked at, so no onset is given.", "Between 0.5 and 5 eV, a small sphere of it in water absorbs with its most prominent peak at 2.24 eV, where its cross-section for each volume is 7.3 μm² per μm³ and ε is 12 + 22i. By 5 eV that cross-section has risen further, to 42. The sphere's plasmon needs ε₁ near −3.5 and a small ε₂.", "The remaining notes are on the crystal's structure and ground state.", "The ground state's bands, in r²SCAN, touch or overlap only slightly, and that functional can close a real gap."]}, "run_times": {"this_property": ["r²SCAN single point with independent-particle optics (4 atoms, 1,024 k-points, 35 empty bands): 3.1 min on 4 vCPUs (AMD EPYC)."]}}